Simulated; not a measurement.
{"material": "amorphous SiO₂/largely crystalline HfO₂ with an oxide layer of 75% Ti and 25% Nb", "family": "dipole layers between amorphous silica and largely crystalline hafnia", "design": {"dopant": "Ti", "codopant": "Nb", "share": 25}, "added_cations_1e14_per_cm2": {"Nb": 1.81, "Ti": 5.44}, "method": "Learned potentials made this structure. NEP89 quenched the two films, and PET-MAD relaxed them, and then, with every mass set to 25 u, melted the middle of the stack at 5000 K, held it at 3200 K for 4.5 ps, cooled it to 1400 K in 9 ps and then to 100 K, and relaxed it. r²SCAN at 500 eV (PAW, Γ point, dipole correction) then relaxed it for up to 12 steps, towards 0.12 eV/Å. Atoms tagged 0 stayed where the potentials put them, and those tagged 2 moved as one body. The undoped stacks' and crystalline oxides' values were calculated beforehand in the DFT code, with the same PAW files. A threshold shift is the vacuum step of a blank, which is the same stack with a layer of HfO₂, less this stack's.", "check_against_measurements": "This method missed its check: for six elements, differences between mean shifts were 0.32 V off, where 0.25 was allowed and predicting no change gives 0.44. That supports a large change's direction, and not its size. The other quantities are unchecked. No measured shift was compared for Nb. Measured with Ti alone, in other stacks: about +0.25 V for 1 nm of its oxide (Maeng et al., Applied Physics Letters 96, 082905, 2010).", "limits": "There is no silicon channel, gate metal or fixed charge, and the layer was put at the interface by hand. The potentials have no explicit long-range electrostatics. PET-MAD's energies favour large dipoles more than r²SCAN's do, so it probably exaggerates differences between layers. The slab's free faces can set its gap. The melt's height is fixed by an assumed volume for each oxide, which the added thickness mostly repeats.", "note": "This is one small glass. Its step scatters from glass to glass by 0.6 to 1.2 V, depending on the layer, so only the mean of many is a prediction. A state's shares are as the DFT code divides it among the atoms, and another division would give other shares.", "zero_of_the_shifts": "The blank only adds HfO₂ to HfO₂, which should shift nothing, yet its vacuum step lies 0.26 ± 0.05 V from that of the stack with no layer, for an unknown cause. So the zero of these shifts is unsure by about that much, and those from the blank were mostly more negative than the measured ones. This layer's mean shift is negative from the blank and positive from the stack with no layer, so the calculation doesn't show which way it moves a threshold.", "threshold_shift_of_all_cells_V": {"mean": -0.107, "standard_error": 0.066, "cells": 125, "mean_from_the_stack_with_no_layer": 0.155}, "r2SCAN": {"vacuum_step_hafnia_less_silica_eV": -1.584, "slab_gap_eV": 3.078, "highest_filled_state_shares": {"O": 0.95, "Si": 0.0, "Hf": 0.01, "Ti": 0.03, "Nb": 0.0}, "lowest_empty_state_shares": {"O": 0.2, "Si": 0.0, "Hf": 0.03, "Ti": 0.74, "Nb": 0.03}, "threshold_shift_V": 0.634, "largest_force_left_eV_per_angstrom": 0.113, "dopants": {"Nb": {"effective_coordination_number": 5.33, "oxygen_bond_angstrom": 1.965, "share_of_its_oxygens_on_Si": 0.08, "share_of_its_oxygens_on_Hf": 0.58}, "Ti": {"effective_coordination_number": 4.45, "oxygen_bond_angstrom": 1.876, "share_of_its_oxygens_on_Si": 0.25, "share_of_its_oxygens_on_Hf": 0.58}}, "Si_O_Si_bridges": 44, "oxygens_on_one_Si": 8, "O_O_bonds": 0}, "structure_from_the_learned_potentials": {"cell_angstrom": [10.5, 10.5, 29.0], "elements": "O O O O Si O O Si O O O Si O O Si O O Si O O O O O O O O O O Si O Si O Si O O Si O Si O O O O Si O Si O O Si O O Si Si Si O O Si O O O O O Si Si O Si Si O Si Si Si O O O O O O O O O O Hf Hf Hf Hf Hf O Hf O O Hf Hf O O O O O O O O Hf O O O Hf Hf O Hf O O Hf Hf O Hf O O Hf O O O O O O Hf O O Hf Hf Hf O O Hf Hf Hf O Hf O O O O O O O O O Ti Ti Ti O O O O Nb Ti O Ti O O O O O O O O O Ti O Nb O O", "tags": "0100001010110000100011001011011001110111011010101010100011111110001101102121212122212111221212222211221212211112222121111221121121112222111112211111111111111111111111111", "positions_angstrom": [[1.927, 1.31, 7.566], [6.551, 6.672, 11.924], [3.949, 4.829, 5.795], [0.362, 1.265, 5.445], [1.901, 1.433, 5.933], [4.692, 8.739, 5.311], [1.978, 7.26, 15.937], [2.369, 4.428, 5.925], [10.351, 2.235, 11.989], [0.579, 6.617, 7.369], [9.451, 5.994, 11.976], [2.035, 8.805, 15.466], [9.398, 4.539, 7.146], [5.057, 4.369, 7.996], [8.849, 8.543, 5.991], [2.846, 0.21, 5.419], [9.453, 9.981, 11.652], [0.757, 1.27, 8.683], [10.086, 7.746, 5.27], [2.122, 8.178, 5.79], [7.966, 1.56, 11.019], [9.176, 3.898, 10.461], [7.41, 8.107, 5.358], [7.438, 3.297, 8.371], [5.167, 2.955, 10.114], [5.612, 6.641, 6.605], [5.263, 7.833, 9.518], [1.429, 8.984, 11.711], [5.364, 5.053, 6.565], [1.118, 4.416, 11.495], [4.172, 2.659, 11.391], [6.166, 9.104, 7.429], [8.04, 3.655, 6.894], [2.596, 2.176, 11.211], [0.159, 5.554, 9.423], [8.752, 8.428, 9.116], [9.86, 1.13, 7.878], [8.825, 2.786, 11.583], [4.831, 1.282, 11.964], [0.771, 2.66, 9.509], [2.357, 2.89, 5.372], [8.111, 9.891, 9.455], [6.376, 6.849, 10.28], [6.804, 4.389, 6.084], [1.122, 2.802, 11.092], [1.598, 4.3, 7.381], [4.088, 9.245, 11.859], [5.981, 8.136, 6.121], [6.66, 9.902, 11.644], [1.528, 5.65, 5.17], [5.123, 10.338, 11.284], [9.491, 1.085, 6.291], [6.07, 3.895, 9.142], [8.904, 10.156, 5.839], [3.611, 9.394, 7.617], [0.962, 7.053, 5.852], [9.742, 4.427, 16.538], [10.22, 8.334, 9.791], [7.833, 7.305, 9.762], [0.891, 0.14, 9.816], [6.372, 5.268, 9.911], [8.039, 10.449, 10.98], [2.781, 8.494, 12.426], [8.875, 8.168, 7.565], [4.966, 9.235, 8.508], [0.256, 5.11, 7.884], [2.888, 6.885, 12.215], [10.206, 5.091, 10.87], [3.306, 9.262, 6.017], [0.256, 9.492, 10.775], [4.978, 10.403, 9.637], [8.444, 2.309, 6.071], [2.608, 6.611, 23.768], [2.634, 0.195, 20.192], [2.604, 1.362, 23.771], [6.104, 0.243, 20.166], [6.106, 9.051, 23.826], [9.454, 7.966, 19.422], [4.353, 1.401, 21.816], [2.147, 1.655, 15.534], [9.607, 5.24, 22.296], [4.356, 2.654, 23.4], [0.857, 7.903, 23.398], [4.016, 1.253, 16.308], [7.855, 7.904, 23.398], [7.493, 7.977, 17.876], [0.777, 7.062, 19.692], [3.008, 9.741, 16.388], [7.855, 1.404, 21.816], [0.856, 2.653, 23.399], [0.751, 1.628, 19.735], [2.607, 9.052, 23.83], [7.865, 5.436, 14.536], [0.858, 4.125, 22.01], [0.852, 1.403, 21.814], [2.606, 3.803, 23.828], [9.605, 6.608, 23.768], [7.853, 6.654, 21.814], [4.441, 5.219, 18.219], [2.686, 9.42, 18.538], [6.104, 6.61, 23.768], [9.606, 3.799, 23.822], [2.625, 7.954, 19.965], [2.608, 10.49, 22.301], [9.421, 8.595, 17.252], [6.106, 1.361, 23.771], [6.106, 5.24, 22.297], [8.434, 9.817, 15.907], [0.563, 9.531, 15.671], [7.823, 6.819, 19.648], [4.304, 1.63, 19.726], [7.856, 9.377, 22.01], [6.106, 10.49, 22.301], [9.607, 9.048, 23.822], [6.107, 3.802, 23.825], [7.871, 1.548, 19.659], [4.354, 6.651, 21.811], [4.41, 0.253, 18.243], [4.402, 8.191, 18.192], [0.906, 8.503, 18.152], [6.099, 5.446, 20.093], [4.356, 4.125, 22.011], [4.356, 7.902, 23.398], [9.752, 1.505, 16.535], [6.015, 2.811, 19.745], [7.856, 2.654, 23.399], [6.084, 9.347, 18.567], [4.321, 4.453, 15.975], [4.356, 9.375, 22.012], [2.634, 5.483, 20.145], [2.516, 4.198, 18.578], [4.36, 6.777, 19.68], [9.608, 10.49, 22.299], [0.86, 9.376, 22.012], [2.606, 5.24, 22.298], [7.856, 4.126, 22.009], [6.126, 7.986, 20.046], [7.943, 5.155, 18.407], [3.984, 2.745, 17.771], [9.687, 5.53, 20.151], [1.392, 0.594, 18.089], [9.606, 1.358, 23.771], [0.855, 6.651, 21.814], [2.625, 2.738, 20.006], [6.272, 4.229, 18.539], [2.842, 5.294, 13.064], [0.838, 0.798, 16.328], [9.862, 7.022, 16.228], [7.758, 0.129, 18.21], [7.606, 2.693, 17.803], [0.773, 3.164, 18.346], [0.789, 5.726, 15.947], [7.964, 4.159, 15.893], [0.815, 5.648, 18.229], [7.81, 5.526, 12.743], [7.884, 3.692, 12.552], [1.212, 5.3, 14.191], [2.348, 4.604, 16.53], [7.787, 2.567, 15.143], [3.954, 5.588, 14.407], [9.621, 0.417, 20.162], [4.534, 2.759, 15.14], [2.621, 8.88, 13.977], [6.248, 4.558, 16.598], [9.763, 4.32, 18.604], [5.952, 0.569, 16.133], [7.786, 0.998, 16.355], [3.941, 4.011, 12.251], [9.425, 2.917, 19.815]]}, "structure_after_r2SCAN": {"cell_angstrom": [10.5, 10.5, 29.0], "elements": "O O O O Si O O Si O O O Si O O Si O O Si O O O O O O O O O O Si O Si O Si O O Si O Si O O O O Si O Si O O Si O O Si Si Si O O Si O O O O O Si Si O Si Si O Si Si Si O O O O O O O O O O Hf Hf Hf Hf Hf O Hf O O Hf Hf O O O O O O O O Hf O O O Hf Hf O Hf O O Hf Hf O Hf O O Hf O O O O O O Hf O O Hf Hf Hf O O Hf Hf Hf O Hf O O O O O O O O O Ti Ti Ti O O O O Nb Ti O Ti O O O O O O O O O Ti O Nb O O", "tags": "0100001010110000100011001011011001110111011010101010100011111110001101102121212122212111221212222211221212211112222121111221121121112222111112211111111111111111111111111", "positions_angstrom": [[1.927, 1.31, 7.566], [6.603, 6.67, 11.931], [3.949, 4.829, 5.795], [0.362, 1.265, 5.445], [1.901, 1.433, 5.933], [4.692, 8.739, 5.311], [2.514, 7.453, 15.943], [2.369, 4.428, 5.925], [10.416, 2.262, 12.038], [0.579, 6.617, 7.369], [9.496, 6.038, 11.93], [2.531, 9.004, 15.5], [9.398, 4.539, 7.146], [5.057, 4.369, 7.996], [8.849, 8.543, 5.991], [2.846, 0.21, 5.419], [9.528, 9.972, 11.667], [0.757, 1.27, 8.683], [10.086, 7.746, 5.27], [2.122, 8.178, 5.79], [8.039, 1.57, 11.082], [9.202, 3.889, 10.482], [7.41, 8.107, 5.358], [7.438, 3.297, 8.371], [5.197, 2.988, 10.123], [5.612, 6.641, 6.605], [5.275, 7.848, 9.528], [1.497, 8.962, 11.734], [5.364, 5.053, 6.565], [1.135, 4.438, 11.47], [4.24, 2.686, 11.417], [6.166, 9.104, 7.429], [8.04, 3.655, 6.894], [2.66, 2.238, 11.251], [0.143, 5.565, 9.408], [8.798, 8.44, 9.12], [9.86, 1.13, 7.878], [8.889, 2.807, 11.64], [4.913, 1.303, 11.951], [0.803, 2.64, 9.537], [2.357, 2.89, 5.372], [8.201, 9.924, 9.46], [6.404, 6.868, 10.289], [6.804, 4.389, 6.084], [1.172, 2.832, 11.114], [1.598, 4.3, 7.381], [4.147, 9.305, 11.735], [5.981, 8.136, 6.121], [6.73, 9.918, 11.625], [1.528, 5.65, 5.17], [5.214, 10.383, 11.228], [9.491, 1.085, 6.291], [6.087, 3.917, 9.135], [8.904, 10.156, 5.839], [3.611, 9.394, 7.617], [0.962, 7.053, 5.852], [10.293, 4.653, 16.593], [10.265, 8.32, 9.802], [7.853, 7.345, 9.774], [0.928, 0.12, 9.802], [6.401, 5.298, 9.884], [8.124, 10.462, 10.991], [2.903, 8.568, 12.415], [8.875, 8.168, 7.565], [4.966, 9.235, 8.508], [0.256, 5.11, 7.884], [3.096, 6.962, 12.284], [10.239, 5.088, 10.857], [3.306, 9.262, 6.017], [0.324, 9.473, 10.781], [5.063, 10.448, 9.586], [8.444, 2.309, 6.071], [3.205, 6.91, 23.8], [3.206, 0.48, 20.214], [3.201, 1.661, 23.803], [6.691, 0.529, 20.18], [6.703, 9.35, 23.859], [10.061, 8.231, 19.457], [4.95, 1.7, 21.849], [2.72, 1.879, 15.549], [10.204, 5.539, 22.328], [4.953, 2.954, 23.433], [1.454, 8.202, 23.43], [4.585, 1.47, 16.334], [8.452, 8.203, 23.43], [8.079, 8.238, 17.917], [1.39, 7.312, 19.724], [3.573, 9.918, 16.366], [8.452, 1.703, 21.848], [1.453, 2.952, 23.431], [1.358, 1.878, 19.761], [3.204, 9.351, 23.862], [8.245, 5.576, 14.544], [1.455, 4.424, 22.042], [1.449, 1.702, 21.847], [3.204, 4.102, 23.86], [10.202, 6.907, 23.801], [8.45, 6.952, 21.846], [5.021, 5.473, 18.282], [3.276, 9.666, 18.562], [6.701, 6.909, 23.8], [10.203, 4.098, 23.854], [3.228, 8.245, 20.014], [3.206, 10.789, 22.334], [10.02, 8.839, 17.286], [6.703, 1.66, 23.803], [6.703, 5.539, 22.33], [9.0, 10.054, 15.929], [1.08, 9.749, 15.801], [8.41, 7.109, 19.678], [4.89, 1.894, 19.751], [8.453, 9.676, 22.043], [6.703, 10.789, 22.333], [10.204, 9.347, 23.854], [6.704, 4.101, 23.857], [8.459, 1.814, 19.688], [4.951, 6.95, 21.844], [4.968, 0.503, 18.271], [4.994, 8.444, 18.22], [1.519, 8.722, 18.184], [6.694, 5.743, 20.135], [4.953, 4.424, 22.043], [4.953, 8.201, 23.43], [10.317, 1.777, 16.598], [6.581, 3.094, 19.779], [8.454, 2.954, 23.431], [6.673, 9.616, 18.581], [4.888, 4.645, 16.01], [4.953, 9.674, 22.044], [3.199, 5.784, 20.172], [3.106, 4.461, 18.626], [4.953, 7.054, 19.714], [10.205, 10.789, 22.331], [1.457, 9.675, 22.044], [3.204, 5.538, 22.33], [8.453, 4.425, 22.042], [6.717, 8.28, 20.075], [8.526, 5.432, 18.449], [4.537, 2.984, 17.776], [10.293, 5.799, 20.185], [1.98, 0.845, 18.098], [10.203, 1.657, 23.803], [1.452, 6.95, 21.846], [3.231, 3.023, 20.052], [6.862, 4.507, 18.59], [3.258, 5.417, 13.204], [1.392, 1.049, 16.35], [10.418, 7.243, 16.294], [8.379, 0.375, 18.258], [8.183, 2.95, 17.852], [1.359, 3.422, 18.411], [1.326, 5.917, 16.034], [8.502, 4.379, 15.925], [1.398, 5.888, 18.248], [7.917, 5.58, 12.759], [7.976, 3.741, 12.617], [1.662, 5.39, 14.273], [2.92, 4.82, 16.573], [8.344, 2.785, 15.179], [4.5, 5.746, 14.419], [10.224, 0.698, 20.189], [5.131, 2.964, 15.168], [2.872, 9.085, 13.941], [6.799, 4.78, 16.662], [10.335, 4.568, 18.659], [6.53, 0.778, 16.229], [8.37, 1.223, 16.394], [4.102, 4.012, 12.335], [9.993, 3.19, 19.865]]}, "run_times": ["melt and quench of 2 cells with the learned potential PET-MAD, 64 runs (169 atoms): 2,472 to 5,498 s each on 4 vCPUs (AMD EPYC, Intel Xeon).", "r²SCAN relaxation, 127 runs (169 atoms): 113 to 826 s each on 16 vCPUs (AMD EPYC, Intel Xeon).", "HSE06 single point, 4 runs (169 atoms): 507 to 950 s each on 16 vCPUs (AMD EPYC, Intel Xeon)."]}